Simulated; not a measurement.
{"material": "amorphous SiO₂/largely crystalline HfO₂ with an oxide layer of 75% Pr and 25% Zr", "family": "dipole layers between amorphous silica and largely crystalline hafnia", "design": {"dopant": "Zr", "codopant": "Pr", "share": 75}, "added_cations_1e14_per_cm2": {"Pr": 5.44, "Zr": 1.81}, "method": "Learned potentials made this structure. NEP89 quenched the two films, and PET-MAD relaxed them, and then, with every mass set to 25 u, melted the middle of the stack at 5000 K, held it at 3200 K for 4.5 ps, cooled it to 1400 K in 9 ps and then to 100 K, and relaxed it. r²SCAN in our DFT code at 500 eV (PAW, Γ point, dipole correction) then relaxed it for up to 12 steps, towards 0.12 eV/Å. Atoms tagged 0 stayed where the potentials put them, and those tagged 2 moved as one body. The undoped stacks' and crystalline oxides' values were calculated beforehand in our DFT code, with the same PAW files. A threshold shift is the vacuum step of a blank, which is the same stack with a layer of HfO₂, less this stack's. The learned potential is poor for open 4f shells, so it melted La in place of Pr, and only the DFT relaxation tells the two apart. There Pr is trivalent, with its 4f electrons held in the core, so their levels are left out of the gap.", "check_against_measurements": "This method missed its check: for six elements, differences between mean shifts were 0.32 V off, where 0.25 was allowed and predicting no change gives 0.44. That supports a large change's direction, and not its size. The other quantities are unchecked. No measured shift was compared for Pr. No measured shift was compared for Zr.", "limits": "There is no silicon channel, gate metal or fixed charge, and the layer was put at the interface by hand. The potentials have no explicit long-range electrostatics. PET-MAD's energies favour large dipoles more than r²SCAN's do, so it probably exaggerates differences between layers. The slab's free faces can set its gap. The melt's height is fixed by an assumed volume for each oxide, which the added thickness mostly repeats.", "note": "This is one small glass. Its step scatters from glass to glass by 0.6 to 1.2 V, depending on the layer, so only the mean of many is a prediction. A state's shares are as our DFT code divides it among the atoms, and another division would give other shares.", "caution": "Some of these results are doubtful; see the notes after them.", "zero_of_the_shifts": "The blank only adds HfO₂ to HfO₂, which should shift nothing, yet its vacuum step lies 0.26 ± 0.05 V from that of the stack with no layer, for an unknown cause. So the zero of these shifts is unsure by about that much, and those from the blank were mostly more negative than the measured ones.", "threshold_shift_of_all_cells_V": {"mean": -0.411, "standard_error": 0.062, "cells": 128, "mean_from_the_stack_with_no_layer": -0.146}, "r2SCAN": {"vacuum_step_hafnia_less_silica_eV": -0.978, "slab_gap_eV": 4.02, "highest_filled_state_shares": {"Si": 0.01, "O": 0.95, "Hf": 0.02, "Zr": 0.01, "Pr": 0.02}, "lowest_empty_state_shares": {"Si": 0.0, "O": 0.4, "Hf": 0.59, "Zr": 0.0, "Pr": 0.0}, "threshold_shift_V": -0.997, "largest_force_left_eV_per_angstrom": 0.112, "dopants": {"Pr": {"effective_coordination_number": 5.41, "oxygen_bond_angstrom": 2.415, "share_of_its_oxygens_on_Si": 0.43, "share_of_its_oxygens_on_Hf": 0.52}, "Zr": {"effective_coordination_number": 4.49, "oxygen_bond_angstrom": 2.029, "share_of_its_oxygens_on_Si": 0.33, "share_of_its_oxygens_on_Hf": 0.44}}, "Si_O_Si_bridges": 40, "oxygens_on_one_Si": 18, "O_O_bonds": 0}, "structure_from_the_learned_potentials": {"cell_angstrom": [10.5, 10.5, 30.0], "elements": "Si Si O O O Si O Si Si O O Si O O Si O O O O O O Si O O Si Si Si Si O O O Si O O O O Si O Si O O O O O Si O O O Si O O Si O Si O O Si O O O Si O Si O O O O O Si O Si O O O O Hf O Hf O Hf O O Hf O Hf Hf O O Hf O O O Hf O Hf O Hf O O O Hf O Hf O Hf Hf O Hf O O O O O O O O O O O O Hf O O O O Hf Hf O O Hf O O O Hf Hf Hf O Hf O O Hf O O O O Zr O Pr Pr O O O Zr O Pr O O Pr Pr O Pr O O O O", "tags": "011011000100011110110110101111011001110111111100100100111010000011000100212111112222122221121212211111221112212111212121221212121222212221112211111111111111111111111", "positions_angstrom": [[5.265, 9.789, 6.51], [7.495, 5.788, 9.516], [2.806, 6.406, 11.727], [4.364, 3.748, 6.915], [8.63, 5.44, 10.64], [3.667, 5.756, 20.615], [2.082, 4.79, 7.565], [4.171, 7.804, 8.523], [0.012, 1.104, 7.237], [3.589, 9.736, 12.69], [4.382, 6.175, 8.243], [0.307, 8.926, 6.245], [2.952, 1.602, 7.72], [1.786, 2.43, 15.531], [8.323, 9.244, 11.342], [8.886, 2.891, 12.7], [6.692, 9.186, 11.172], [5.263, 8.869, 7.887], [0.216, 4.43, 11.759], [8.642, 0.344, 11.565], [6.665, 4.502, 9.036], [5.678, 7.914, 11.008], [1.798, 2.942, 9.48], [0.81, 10.486, 6.348], [1.661, 3.959, 14.988], [8.231, 9.89, 6.482], [1.509, 7.316, 11.476], [0.02, 8.745, 16.155], [8.667, 8.353, 12.72], [1.605, 0.855, 12.453], [0.596, 0.721, 8.735], [7.871, 1.756, 12.003], [5.045, 6.934, 20.493], [3.448, 6.298, 5.874], [4.139, 8.991, 5.584], [9.882, 7.674, 15.038], [2.447, 10.204, 11.666], [7.194, 2.491, 10.723], [2.056, 1.378, 9.053], [1.668, 8.88, 11.079], [9.086, 8.503, 10.092], [1.969, 4.873, 16.288], [6.476, 6.822, 10.15], [6.829, 1.378, 13.158], [10.221, 5.258, 10.43], [4.862, 3.829, 11.062], [1.498, 8.148, 5.454], [10.365, 4.466, 9.042], [9.72, 4.242, 13.079], [6.758, 9.815, 5.824], [2.825, 8.132, 7.665], [5.971, 3.33, 10.011], [8.307, 6.558, 8.335], [2.994, 7.885, 6.057], [4.322, 8.143, 10.104], [2.831, 0.622, 10.253], [9.649, 7.264, 13.504], [8.932, 0.849, 6.874], [0.592, 7.238, 12.814], [9.318, 9.075, 5.556], [3.603, 5.219, 7.135], [0.397, 2.699, 7.126], [4.455, 2.186, 7.521], [5.073, 0.924, 6.684], [9.011, 5.71, 13.425], [0.609, 6.593, 10.296], [5.297, 2.321, 8.92], [10.45, 8.149, 7.664], [1.056, 3.74, 8.235], [5.45, 7.334, 12.488], [9.045, 8.014, 8.493], [8.076, 9.159, 7.915], [2.019, 5.765, 24.486], [3.728, 8.006, 18.432], [9.015, 5.765, 24.483], [1.816, 8.5, 19.104], [7.374, 7.482, 19.403], [5.456, 8.612, 19.379], [7.453, 3.115, 15.28], [6.985, 5.886, 20.525], [9.008, 2.955, 24.542], [2.014, 0.514, 24.492], [0.266, 1.806, 24.12], [0.27, 0.553, 22.536], [5.28, 3.541, 19.063], [9.022, 9.644, 23.023], [9.02, 0.516, 24.494], [0.265, 3.279, 22.734], [3.767, 7.054, 24.118], [4.774, 1.962, 15.91], [5.223, 4.636, 20.937], [5.517, 8.204, 24.545], [8.944, 8.837, 19.024], [5.513, 0.514, 24.479], [7.127, 0.905, 20.27], [7.275, 0.547, 22.536], [2.018, 4.392, 23.015], [6.726, 1.983, 18.423], [2.35, 6.92, 20.35], [9.961, 2.263, 17.713], [0.114, 0.83, 20.438], [5.441, 1.969, 20.654], [9.012, 4.39, 23.016], [7.253, 5.801, 22.536], [0.53, 5.77, 20.464], [3.692, 0.904, 20.304], [2.604, 4.45, 13.757], [5.51, 4.394, 23.019], [2.019, 2.956, 24.543], [9.029, 5.046, 20.819], [2.017, 8.207, 24.544], [5.491, 4.495, 17.194], [1.267, 8.201, 17.085], [1.797, 1.819, 20.142], [7.272, 8.525, 22.733], [5.549, 9.832, 20.945], [5.512, 5.762, 24.497], [8.92, 9.913, 20.841], [3.755, 0.545, 22.531], [2.246, 4.664, 20.996], [5.518, 9.636, 23.015], [5.51, 2.955, 24.543], [0.261, 10.023, 18.973], [3.768, 8.521, 22.726], [7.107, 9.93, 18.809], [3.762, 1.805, 24.112], [5.666, 2.635, 14.277], [3.764, 3.269, 22.718], [10.459, 7.5, 19.576], [7.266, 7.054, 24.12], [0.27, 8.525, 22.723], [0.272, 5.802, 22.531], [7.26, 3.275, 22.724], [8.993, 3.687, 18.772], [0.27, 7.058, 24.114], [2.019, 9.642, 23.017], [3.771, 5.798, 22.534], [5.601, 0.667, 17.118], [2.227, 9.789, 20.721], [3.749, 5.07, 19.042], [7.263, 1.808, 24.114], [9.022, 8.204, 24.546], [4.466, 10.346, 18.744], [8.933, 1.998, 20.251], [0.387, 10.152, 15.427], [7.002, 4.997, 16.036], [8.575, 4.816, 17.199], [3.842, 6.325, 16.823], [2.743, 2.968, 11.871], [5.474, 4.649, 14.182], [0.318, 4.506, 18.978], [6.288, 6.922, 15.94], [4.11, 5.945, 13.244], [4.008, 1.998, 13.355], [1.842, 3.07, 17.942], [4.536, 9.77, 15.971], [0.108, 3.915, 14.386], [5.954, 8.742, 14.607], [9.042, 1.376, 15.806], [7.126, 4.385, 19.322], [2.764, 0.391, 14.684], [3.851, 2.212, 18.622], [3.793, 7.156, 14.649], [7.1, 0.149, 15.928], [9.192, 8.973, 17.09]]}, "structure_after_r2SCAN": {"cell_angstrom": [10.5, 10.5, 30.0], "elements": "Si Si O O O Si O Si Si O O Si O O Si O O O O O O Si O O Si Si Si Si O O O Si O O O O Si O Si O O O O O Si O O O Si O O Si O Si O O Si O O O Si O Si O O O O O Si O Si O O O O Hf O Hf O Hf O O Hf O Hf Hf O O Hf O O O Hf O Hf O Hf O O O Hf O Hf O Hf Hf O Hf O O O O O O O O O O O O Hf O O O O Hf Hf O O Hf O O O Hf Hf Hf O Hf O O Hf O O O O Zr O Pr Pr O O O Zr O Pr O O Pr Pr O Pr O O O O", "tags": "011011000100011110110110101111011001110111111100100100111010000011000100212111112222122221121212211111221112212111212121221212121222212221112211111111111111111111111", "positions_angstrom": [[5.265, 9.789, 6.51], [7.472, 5.8, 9.508], [2.684, 6.395, 11.644], [4.364, 3.748, 6.915], [8.594, 5.433, 10.624], [3.087, 6.089, 20.475], [2.082, 4.79, 7.565], [4.171, 7.804, 8.523], [0.012, 1.104, 7.237], [3.544, 9.819, 12.758], [4.382, 6.175, 8.243], [0.307, 8.926, 6.245], [2.952, 1.602, 7.72], [1.566, 2.652, 15.609], [8.254, 9.318, 11.284], [8.781, 2.974, 12.686], [6.62, 9.236, 11.105], [5.263, 8.869, 7.887], [0.167, 4.469, 11.742], [8.558, 0.421, 11.505], [6.665, 4.502, 9.036], [5.645, 7.934, 10.981], [1.796, 2.94, 9.475], [0.81, 10.486, 6.348], [1.474, 4.132, 14.938], [8.231, 9.89, 6.482], [1.416, 7.363, 11.459], [-0.381, 8.995, 16.03], [8.574, 8.449, 12.65], [1.523, 0.907, 12.407], [0.596, 0.721, 8.735], [7.794, 1.812, 12.001], [4.474, 7.268, 20.388], [3.448, 6.298, 5.874], [4.139, 8.991, 5.584], [9.652, 7.81, 14.972], [2.424, 10.256, 11.686], [7.104, 2.548, 10.744], [2.056, 1.378, 9.053], [1.664, 8.924, 11.096], [9.052, 8.551, 10.075], [1.682, 5.162, 16.163], [6.454, 6.831, 10.152], [6.789, 1.427, 13.185], [10.184, 5.287, 10.406], [4.742, 3.88, 10.965], [1.498, 8.148, 5.454], [10.365, 4.466, 9.042], [9.599, 4.343, 13.02], [6.758, 9.815, 5.824], [2.825, 8.132, 7.665], [5.912, 3.37, 9.994], [8.307, 6.558, 8.335], [2.994, 7.885, 6.057], [4.285, 8.158, 10.094], [2.835, 0.649, 10.269], [9.518, 7.357, 13.437], [8.932, 0.849, 6.874], [0.492, 7.324, 12.798], [9.318, 9.075, 5.556], [3.603, 5.219, 7.135], [0.397, 2.699, 7.126], [4.455, 2.186, 7.521], [5.073, 0.924, 6.684], [8.893, 5.815, 13.306], [0.509, 6.66, 10.268], [5.297, 2.321, 8.92], [10.45, 8.149, 7.664], [1.056, 3.74, 8.235], [5.342, 7.399, 12.461], [9.045, 8.014, 8.493], [8.076, 9.159, 7.915], [1.41, 6.14, 24.354], [3.199, 8.329, 18.344], [8.406, 6.14, 24.351], [1.288, 8.844, 19.005], [6.815, 7.805, 19.282], [4.896, 8.929, 19.299], [7.201, 3.342, 15.319], [6.422, 6.196, 20.386], [8.399, 3.33, 24.41], [1.404, 0.889, 24.36], [-0.343, 2.181, 23.988], [-0.339, 0.928, 22.405], [4.709, 3.87, 18.915], [8.412, 10.019, 22.891], [8.41, 0.891, 24.362], [-0.344, 3.654, 22.602], [3.158, 7.43, 23.987], [4.389, 2.232, 15.902], [4.601, 4.981, 20.79], [4.907, 8.58, 24.414], [8.391, 9.162, 18.845], [4.903, 0.889, 24.347], [6.542, 1.244, 20.138], [6.665, 0.922, 22.404], [1.408, 4.767, 22.883], [6.123, 2.26, 18.319], [1.777, 7.276, 20.235], [9.45, 2.61, 17.589], [-0.465, 1.154, 20.29], [4.866, 2.311, 20.548], [8.403, 4.765, 22.885], [6.644, 6.176, 22.405], [-0.066, 6.15, 20.345], [3.103, 1.275, 20.19], [2.452, 4.488, 13.696], [4.901, 4.769, 22.887], [1.41, 3.332, 24.411], [8.44, 5.431, 20.714], [1.408, 8.582, 24.413], [5.007, 4.878, 17.096], [0.822, 8.487, 17.01], [1.188, 2.18, 20.031], [6.662, 8.9, 22.602], [4.994, 10.179, 20.824], [4.903, 6.138, 24.365], [8.321, 10.231, 20.672], [3.146, 0.92, 22.399], [1.652, 5.024, 20.853], [4.908, 10.011, 22.884], [4.9, 3.33, 24.411], [-0.314, 10.357, 18.811], [3.159, 8.896, 22.594], [6.524, 10.238, 18.616], [3.153, 2.18, 23.981], [5.519, 2.646, 14.322], [3.155, 3.644, 22.586], [9.891, 7.857, 19.424], [6.657, 7.429, 23.989], [-0.339, 8.9, 22.592], [-0.338, 6.177, 22.4], [6.65, 3.65, 22.592], [8.441, 4.018, 18.631], [-0.34, 7.433, 23.983], [1.409, 10.018, 22.885], [3.162, 6.173, 22.403], [5.117, 0.853, 17.055], [1.593, 10.162, 20.62], [3.156, 5.416, 18.887], [6.653, 2.183, 23.983], [8.413, 8.58, 24.414], [3.857, 10.67, 18.674], [8.35, 2.321, 20.112], [0.026, 10.38, 15.27], [6.527, 5.288, 15.895], [8.002, 5.267, 17.184], [3.408, 6.696, 16.716], [2.692, 3.064, 11.825], [5.263, 4.665, 14.088], [-0.276, 4.89, 18.87], [5.814, 7.17, 15.661], [3.949, 6.031, 13.21], [3.914, 2.015, 13.309], [1.286, 3.494, 17.905], [4.02, 9.955, 15.924], [-0.066, 4.055, 14.353], [5.391, 9.064, 14.345], [8.634, 1.491, 15.732], [6.57, 4.607, 19.295], [2.4, 0.654, 14.69], [3.251, 2.568, 18.555], [3.387, 7.307, 14.455], [6.539, 0.465, 15.707], [8.739, 9.321, 16.878]]}, "notes_on_the_results": {"known_limit": "Where our DFT code holds a lanthanide's 4f shell in the core, it uses pslibrary's PAW files with an added f projector. That projector was set by agreement with VASP, so a repeat in VASP isn't wholly independent. "}, "run_times": ["melt and quench of 2 cells with the learned potential PET-MAD, 64 runs (165 atoms): 2,134 to 5,197 s each on 4 vCPUs (AMD EPYC, Intel Xeon).", "r²SCAN relaxation in our DFT code, 128 runs (165 atoms): 143 to 984 s each on 16 vCPUs (AMD EPYC, Intel Xeon).", "HSE06 single point in our DFT code, 4 runs (165 atoms): 661 to 1,002 s each on 16 vCPUs (AMD EPYC, Intel Xeon)."]}